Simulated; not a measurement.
{"formula": "Y4MnGa12", "space_group": "Im-3m", "property": "plasma frequency and Fermi velocity", "method": {"name": "r²SCAN", "program": "The DFT code and BoltzTraP2 26.3.1", "known_error": "In our tests on 28 metals, its plasma frequencies missed the measured ones by 13% in the median and were mostly too high, most of all in the magnets Fe and FeSn, at 1.7 and 2.6 times the measured."}, "notes": ["BoltzTraP2 interpolated the bands from 1140 irreducible k-points. The sums over the Fermi surface are at 300 K, without spin–orbit coupling. The plasma frequency is Drude's, unscreened. All electrons are taken to have one mean free path λ, which isn't calculated. Correlations that make electrons heavier are left out.", "These are the figures of the magnetic order that is given, and can change much with that order.", "The remaining notes are on the crystal's structure and ground state.", "A non-collinear magnetic order, of which none was calculated, may be lower.", "r²SCAN can give a metal moments that are too large, or that the real one lacks, and can choose the wrong order."], "structure": {"cell": {"a": 8.576}, "sites": [["Y", "8c", 0.25, 0.25, 0.25], ["Mn", "2a", 0, 0, 0], ["Ga", "12d", 0.25, 0, 0.5], ["Ga", "12e", 0.2927, 0, 0]], "relaxed_in": "r²SCAN", "starting_structure": "a calculated one from the Alexandria database"}, "values": {"plasma_frequency_eV": 3.97, "rms_fermi_velocity_1e5_m_per_s": 6.84, "resistivity_times_mean_free_path_1e-16_ohm_m2": 22.7, "spin_polarisation_of_current_percent": -2}, "ground_state": {"method": "r²SCAN", "program": "dft", "energy_above_hull_meV_per_atom": 18, "magnetic_order": "ferromagnetic"}, "notes_on_the_results": {"notes": ["The mean plasma frequency is 2.78 eV for the majority spin and 2.83 eV for the minority spin, which add in squares. In these sums the two spins have 0.10 and 0.13 states per eV and atom, with root-mean-square velocities of 7.24 and 6.50 × 10⁵ m/s. With one relaxation time, the current's spin polarisation is 2%, in favour of the minority spin."]}, "run_times": {"this_property": ["r²SCAN single point with band energies, 12 runs (17 atoms, 256 k-points, spin-polarised): from 14 s (bands at 20 k-points) to 1.7 min (bands at 570 k-points) on 16 vCPUs (AMD EPYC), summing to 14 min.", "BoltzTraP2, band interpolation and Boltzmann transport, 6 runs (17 atoms): from 6 s (11 bands, 20 irreducible k-points) to 25 s (12 bands, 1,140 irreducible k-points) on 4 vCPUs, summing to 85 s.", "Together these used 3.8 vCPU-hours."]}}